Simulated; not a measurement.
{"material": "amorphous Si₄₄Ge₁₉Te₃₇", "family": "selector and phase-change alloys", "design": {"base": "Si", "second": "Te", "second_percent": 37, "third": "Ge", "third_percent": 19, "fourth": null, "fourth_percent": 0}, "nominal_atomic_percent": {"Ge": 19.0, "Si": 44.0, "Te": 37.0}, "method": "One cell of this glass, which learned potentials quenched from the melt and DFT then relaxed. One cell's values scatter about the glass's. The melts were cooled under a load, which was chosen to bring six trial glasses near their measured densities. So fast a quench leaves more disorder than a real glass has, and the composition may really crystallise or unmix. VASP then calculated the cells in r²SCAN+rVV10 at one k-point, without spin. A learned potential proposes how the ions follow a strain or a field, and directions in which it slides are pinned. That can leave one cell's modulus a fifth too high. The moduli are Voigt's averages, an upper bound. Neighbours are counted within 0.4 Å of the sum of their covalent radii but not across four-membered rings, and their means are over the atoms. The mean bond length averages each kind of bond's median. The formation energy is from the elements' crystals and molecules, with no correction. The electrons' responses are plain r²SCAN's. The spectrum is of independent electrons on a finer mesh, with the empty bands raised by HSE06's shift. Tauc's line is fitted where α is 100,000 to 400,000 per cm. The index is at 1550 nm, from that spectrum alone. The index leaves out the defects' absorption, below the Tauc gap or under 0.25 eV in r²SCAN. A nearly gapless cell's index can be a fifth from the others'.", "check_against_measurements": {"summary": "Against measurements on chalcogenide films and glasses, this method's mean error, and its root-mean-square error in a change, were: density 3% low and 4% (32 cases, and 1 with no value); Young's modulus 14% low and 20% (32 cases); index 7% high and 11% (18 cases); dielectric constant κ 4% high and 24% (8 cases, and 2 with no value); Tauc gap 22% low and 29% (27 cases). Over amorphous materials of all sorts, they were 1% high and 2% for 50 bond lengths, and 1% high and 13% for 53 coordination numbers. Between like materials the Tauc gap did no better than predicting no change. There were too few cases to judge dielectric constant κ. No formation energy or thermal conductivity was compared.", "properties": {"density": {"bar": "met", "least_change_taken_as_resolved": "10%"}, "Young's modulus": {"bar": "missed, with an error in a change of 20%, against a bar of 13% and 44% for predicting no change", "least_change_taken_as_resolved": "22%"}, "refractive index": {"bar": "missed, with an error in a change of 11%, against a bar of 3.5% and 22% for predicting no change", "least_change_taken_as_resolved": "13%"}, "mean bond length": {"bar": "missed, with an error in a change of 2.7% among films, against a bar of 2% and 22% for predicting no change", "least_change_taken_as_resolved": "4%"}, "mean coordination number": {"bar": "missed, with an error in a change of 13% (15% among films), against a bar of 10% and 69% for predicting no change", "least_change_taken_as_resolved": "17%"}}, "failed": {"Tauc gap, between like materials": "an error in a change of 29%, against a bar of 9% and 24% for predicting no change"}}, "atoms_in_the_cell": {"Ge": 19, "Si": 44, "Te": 37}, "density_g_per_cm3": 4.255, "youngs_modulus_gpa": 41.388, "mean_coordination": 3.24, "mean_bond_length_angstrom": 2.489, "formation_energy_ev_per_atom": 0.095, "bulk_modulus_gpa": 25.742, "shear_modulus_gpa": 16.797, "failures": [], "structure_from_the_learned_potential": {"cubic_cell_side_angstrom": 14.307, "positions_angstrom": {"Ge": [[12.968, 4.034, 0.291], [11.646, 12.053, 9.449], [8.909, 5.638, 5.347], [0.286, 12.507, 2.458], [0.829, 11.247, 0.344], [9.154, 11.977, 10.239], [7.94, 4.146, 1.833], [13.993, 11.199, 4.701], [3.766, 9.484, 12.486], [10.846, 0.463, 4.699], [9.531, 11.034, 12.804], [2.356, 13.541, 3.087], [3.202, 7.172, 13.205], [12.271, 13.289, 7.341], [10.327, 13.508, 13.179], [3.021, 8.544, 2.127], [8.556, 6.089, 0.331], [11.021, 4.842, 13.2], [9.236, 0.54, 2.697]], "Si": [[0.836, 9.006, 1.133], [8.472, 9.731, 9.517], [3.411, 2.947, 9.17], [9.481, 1.56, 13.297], [1.515, 4.138, 4.278], [0.292, 9.69, 11.03], [5.052, 4.998, 4.365], [0.178, 2.342, 4.932], [1.697, 0.54, 5.005], [12.635, 1.754, 3.585], [3.701, 1.494, 5.766], [2.611, 9.878, 10.426], [2.766, 7.978, 4.394], [5.458, 1.106, 2.16], [2.028, 4.197, 2.011], [1.593, 6.3, 8.381], [2.219, 4.144, 7.584], [0.956, 6.418, 4.763], [11.596, 5.378, 3.558], [13.968, 7.514, 11.903], [4.274, 4.826, 2.107], [3.383, 3.178, 12.843], [3.907, 11.809, 3.728], [3.164, 11.234, 14.165], [13.367, 0.22, 1.951], [3.413, 3.778, 5.563], [5.828, 11.928, 9.482], [0.317, 5.545, 1.151], [3.244, 5.287, 11.715], [13.694, 11.149, 12.702], [4.363, 10.539, 1.754], [6.462, 9.883, 0.73], [5.826, 3.235, 1.294], [0.854, 7.241, 13.917], [4.286, 6.862, 1.005], [5.753, 3.139, 13.289], [11.622, 3.411, 2.194], [13.64, 6.497, 3.097], [6.151, 9.694, 12.687], [7.318, 4.251, 4.183], [2.241, 2.407, 0.542], [9.597, 2.492, 1.297], [3.368, 0.48, 1.324], [5.485, 0.769, 4.474]], "Te": [[11.204, 13.267, 1.408], [7.602, 13.519, 8.604], [8.825, 10.562, 1.166], [6.575, 12.064, 11.939], [0.814, 5.431, 10.707], [4.954, 7.285, 5.444], [4.979, 4.743, 9.919], [14.306, 2.843, 7.421], [6.604, 7.575, 1.737], [11.169, 4.458, 5.882], [7.152, 1.361, 12.188], [11.743, 6.521, 11.234], [3.258, 12.187, 9.486], [11.283, 12.169, 5.121], [10.05, 8.311, 8.149], [6.282, 9.773, 8.289], [13.084, 8.898, 2.627], [0.628, 13.154, 6.593], [8.106, 8.37, 11.675], [5.823, 12.654, 5.176], [9.869, 7.258, 3.519], [7.577, 1.968, 5.285], [3.679, 13.594, 13.422], [11.828, 9.762, 13.513], [2.303, 1.736, 11.07], [4.537, 0.999, 8.071], [6.868, 5.332, 12.681], [14.169, 1.617, 14.127], [10.829, 1.133, 7.267], [7.165, 13.694, 1.447], [12.734, 13.35, 11.621], [2.57, 10.318, 5.406], [13.282, 10.037, 8.9], [14.011, 7.053, 6.893], [7.966, 6.529, 7.582], [3.359, 8.076, 8.781], [10.921, 2.739, 11.601]]}}, "structure_relaxed_by_dft": {"cubic_cell_side_angstrom": 14.2, "positions_angstrom": {"Ge": [[12.853, 3.994, 0.147], [11.832, 12.017, 9.217], [8.763, 5.525, 5.363], [0.218, 12.387, 2.465], [0.846, 11.201, 0.345], [9.455, 11.748, 9.881], [7.858, 4.069, 1.843], [13.723, 11.073, 4.648], [3.863, 9.386, 12.436], [10.341, 0.692, 4.785], [9.33, 11.422, 12.371], [2.299, 13.407, 3.13], [3.195, 7.077, 13.071], [12.104, 13.353, 7.172], [10.305, 13.747, 12.719], [2.969, 8.472, 2.133], [8.466, 6.078, 0.438], [11.02, 5.14, 13.006], [9.288, 0.366, 2.428]], "Si": [[0.788, 8.938, 1.102], [8.616, 9.533, 9.388], [3.351, 2.837, 9.092], [9.393, 1.831, 13.057], [1.435, 4.064, 4.25], [0.422, 9.695, 10.905], [4.971, 4.925, 4.345], [0.038, 2.309, 4.887], [1.572, 0.514, 5.027], [12.344, 1.709, 3.559], [3.634, 1.41, 5.708], [2.733, 9.739, 10.361], [2.713, 7.891, 4.407], [5.48, 1.054, 2.14], [1.934, 4.139, 1.987], [1.542, 6.168, 8.395], [2.17, 4.065, 7.529], [0.876, 6.337, 4.723], [11.445, 5.303, 3.477], [13.503, 7.947, 12.094], [4.18, 4.748, 2.109], [3.317, 3.078, 12.761], [3.87, 11.683, 3.769], [3.19, 11.126, 14.121], [13.182, 0.211, 1.934], [3.348, 3.703, 5.53], [5.991, 11.845, 9.524], [0.274, 5.516, 1.083], [3.149, 5.162, 11.606], [13.727, 11.216, 12.499], [4.376, 10.427, 1.814], [6.536, 9.786, 0.908], [5.738, 3.189, 1.291], [0.821, 7.206, 13.75], [4.226, 6.769, 1.005], [5.658, 3.152, 13.187], [11.516, 3.378, 2.064], [13.477, 6.46, 3.029], [6.261, 9.618, 12.726], [7.223, 4.13, 4.185], [2.196, 2.324, 0.566], [9.497, 2.432, 1.21], [3.363, 0.442, 1.37], [5.476, 0.742, 4.459]], "Te": [[11.116, 13.108, 1.035], [7.839, 13.427, 8.611], [8.789, 10.457, 1.588], [6.618, 12.062, 12.066], [0.767, 5.283, 10.65], [4.923, 7.214, 5.43], [4.978, 4.56, 9.923], [14.136, 2.765, 7.418], [6.511, 7.456, 1.858], [11.0, 4.243, 5.749], [7.075, 1.449, 11.993], [11.8, 6.569, 10.86], [3.406, 12.051, 9.44], [11.037, 12.213, 5.048], [10.02, 8.081, 7.908], [6.336, 9.649, 8.354], [12.874, 8.866, 2.539], [0.562, 13.032, 6.679], [8.3, 8.379, 11.705], [5.843, 12.502, 5.141], [9.754, 7.234, 3.615], [7.391, 2.023, 5.554], [3.613, 13.482, 13.32], [11.814, 9.706, 13.065], [2.273, 1.588, 10.989], [4.556, 0.935, 7.996], [6.773, 5.375, 12.636], [14.074, 1.487, 13.999], [10.818, 1.15, 7.991], [7.114, 13.449, 1.371], [12.851, 13.387, 11.302], [2.482, 10.226, 5.429], [13.371, 9.953, 8.721], [13.83, 6.859, 6.878], [7.919, 6.284, 7.692], [3.373, 7.903, 8.697], [10.688, 3.122, 11.346]]}}, "run_times": ["melt and quench on a learned NEP in LAMMPS, and an anneal on PET-MAD-S 1.6, 6 runs (100 atoms): 935 to 1,302 s each on 4 vCPUs (AMD EPYC, Intel Xeon).", "r²SCAN+rVV10 relaxation in VASP, 6 runs (100 atoms): 281 to 980 s each on 16 vCPUs (AMD EPYC, Intel Xeon).", "r²SCAN response to a field in VASP, 4 runs (100 atoms): 1,963 to 2,495 s each on 16 vCPUs (AMD EPYC).", "r²SCAN+rVV10 force constants in VASP, 4 runs (100 atoms): 357 to 647 s each on 16 vCPUs (AMD EPYC, Intel Xeon).", "r²SCAN+rVV10 elastic constants in VASP, 6 runs (100 atoms): 648 to 1,230 s each on 16 vCPUs (AMD EPYC, Intel Xeon).", "HSE06 levels in VASP, 4 runs (100 atoms): 138 to 201 s each on 16 vCPUs (AMD EPYC, Intel Xeon).", "r²SCAN optical spectrum in VASP, 4 runs (100 atoms): 368 to 525 s each on 16 vCPUs (AMD EPYC, Intel Xeon)."]}